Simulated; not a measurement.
{"formula": "K2NaInAs2", "space_group": "Ibam", "property": "effective masses", "method": {"name": "r²SCAN+rVV10 without spin–orbit coupling or phonons, as the bare bands' conductivity masses, averaged over each edge's carriers at 300 K", "program": "The DFT code and BoltzTraP2 26.3.1", "known_error": "In our tests against HSE06 with spin–orbit coupling, r²SCAN's mean masses were 8% off for the electrons of 12 semiconductors and 13% off for the holes of nine, which were mostly too light."}, "notes": ["A carrier's mass is the harmonic mean over directions.", "The distance to the next band is the least at one k-point, among the states within 0.1 eV of the edge.", "Spin–orbit coupling on its heavy atoms can change the masses markedly.", "Values are capped at 50 mₑ. A heavier mass is only rough, and the interpolation's noise can make it far too light.", "The remaining notes are on the crystal's structure and ground state.", "A real form can lie above another if it is made at high pressure or temperature. DFT can also misrank two forms, as r²SCAN puts rutile above anatase, and hcp Co above bcc.", "The gap in r²SCAN+rVV10 is typically 20 to 30% too narrow, by our tests."], "caution": "The crystal's structure or ground state is in some doubt; see the notes after the results.", "values": {"electron_mass_mₑ": 0.16, "electron_masses_by_direction_mₑ": {"along c": 0.15, "along a": 0.16, "along b": 0.17}, "electron_density_of_states_mass_mₑ": 0.15, "effective_density_of_conduction_states_at_300_K_per_cm3": 1.5e+18, "conduction_bottom_at": "Γ", "distance_to_the_next_conduction_band_eV": 0.61, "hole_mass_mₑ": 1.2, "hole_masses_by_direction_mₑ": {"along a": 0.6, "along c": 1.3, "along b": "over 50"}, "hole_density_of_states_mass_mₑ": 2.7, "effective_density_of_valence_states_at_300_K_per_cm3": 1.1e+20, "valence_top_at": "Γ", "distance_to_the_next_valence_band_eV": 0.05}, "structure": {"cell": {"a": 6.72, "b": 15.215, "c": 6.738}, "sites": [["K", "8j", 0.2385, 0.175, 0], ["Na", "4a", 0, 0, 0.25], ["In", "4b", 0.5, 0, 0.25], ["As", "8j", 0.2192, 0.398, 0]], "relaxed_in": "r²SCAN+rVV10", "starting_structure": "a measured one from the Crystallography Open Database"}, "ground_state": {"method": "r²SCAN+rVV10", "program": "dft", "energy_above_hull_meV_per_atom": 9, "magnetic_order": "none"}, "notes_on_the_results": {"notes": ["Holes, whose edge lies at Γ: 0.60 mₑ along a, 1.28 along c and 83 along b, with a harmonic mean of 1.22. Their density-of-states mass, with all bands and valleys, is 2.73 mₑ. At the edge's own wavevector, the next band lies 0.13 eV lower. Among the states within 0.1 eV of the edge, that vertical distance falls to about 0.05 eV.", "The remaining notes are on the crystal's structure and ground state.", "The crystal lies 9 meV per atom above another structure of this formula, one built by analogy with a form of K₂LiInAs₂, in space group Cmce."]}, "run_times": {"this_property": ["r²SCAN+rVV10 single point with band energies, 6 runs (12 atoms, 32 k-points): from 6 s (bands at 32 k-points) to 23 s (bands at 320 k-points) on 16 vCPUs (AMD EPYC), summing to 95 s.", "r²SCAN+rVV10 single point with band energies (12 atoms, 32 k-points, bands at 1 k-point): 11 s on 4 vCPUs (AMD EPYC).", "BoltzTraP2, band interpolation and Boltzmann transport (12 atoms, 4 bands, 601 irreducible k-points): 12 s on 4 vCPUs (AMD EPYC).", "Together these used 27 vCPU-minutes."]}}